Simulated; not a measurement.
{"formula": "Ti3B4", "space_group": "Immm", "property": "dilute substitutional solute", "of": {"solute": "Al"}, "method": {"name": "r²SCAN supercell, relaxed in a fixed cell and corrected for its strain", "program": "dft", "known_error": "In pure non-magnetic metals, plain r²SCAN missed 22 measured heats of solution by 0.13 eV on average and up to 0.5, 32 changes of volume by 0.6 Å³ and up to 3.8, with transition metals' the worst, and 18 bindings with a vacancy by 0.07 eV and up to 0.2, and all three heats at saturation were 0.3 to 0.7 eV too high; no compound was checked."}, "notes": ["One atom of Al took the place of one of Ti or B in a supercell of 105 atoms that repeats every 9.8 Å, and the atoms were relaxed in the fixed cell. Each of four unlike sites was calculated.", "An element's sites are numbered in the order in which the structure lists them."], "structure": {"cell": {"a": 3.033, "b": 3.256, "c": 13.721}, "sites": [["Ti", "2a", 0, 0, 0], ["Ti", "4j", 0.5, 0, 0.1852], ["B", "4i", 0, 0, 0.4357], ["B", "4j", 0.5, 0, 0.3683]], "relaxed_in": "r²SCAN", "starting_structure": "a calculated one from the Materials Project"}, "values": {"replaces": "Ti", "site": ["Ti", "4j", 0.5, 0, 0.1852], "heat_of_solution_from_its_element_eV": 1.55, "chemical_potential_of_the_replaced_atom_for_that_heat_from_its_element_eV": -0.26, "heat_of_solution_at_saturation_eV": 2.18, "change_of_volume_Å3_per_solute_atom": -1.5}, "ground_state": {"method": "r²SCAN", "program": "dft", "energy_above_hull_meV_per_atom": 0, "magnetic_order": "none"}, "notes_on_the_results": {"notes": ["Its heat of solution on Ti2 is 1.55 eV, counted from fcc Al (space group Fm-3m). That is for the growth of the host that favours the solute most, with a chemical potential, counted from the element at 0 K, of −0.26 eV for Ti, in equilibrium with solid TiB₂ from the Materials Project. The heat would be 1.81 eV on B2, 2.38 eV on B1 and 3.02 eV on Ti1, in the growth that favours each. So those differences needn't be site preferences. The Al prefers the site of Ti2 to that of B2 by 0.31 eV where the host is grown poorest in Ti, and the site of Ti2 to that of B2 by 0.19 eV where it is poorest in B. At saturation the heat on Ti2 is 2.18 eV, with chemical potentials, counted from the elements at 0 K, of −0.63 eV for Al and −0.26 eV for Ti, in equilibrium with solid TiAl from the Materials Project and solid TiB₂ from the Materials Project. The higher the heat at saturation, the less dissolves.", "With the Al on Ti2, relaxing moves the nearest atoms: 7 B by 0.02 Å outwards on average. The Al stays on the site, and as nearest neighbours has 7 B at 2.34 to 2.58 Å. By the cell's stress and the host's bulk modulus, each atom of Al would shrink the crystal by 1.5 Å³, or 16% of a mean atom's volume. This state has no moments, and no run started with one on the solute.", "On B2 the Al would change the volume by +11.3 Å³, and has 2 B at 2.02 Å and 4 Ti at 2.43 Å. On B1 it would change the volume by +11.4 Å³, and has 3 B at 1.99 Å. On Ti1 it would change the volume by −0.6 Å³, and has 12 B at 2.40 to 2.44 Å.", "No site between the atoms was calculated. Each cell was relaxed again after the Al had been pushed 0.3 Å off its place, so that no symmetry could hold it. That gained no more than 0.02 eV. A lower form may still have been missed. Zero-point motion and the entropy of vibrations are left out."]}, "run_times": {"this_property": ["Choice of a supercell: 2 s on 16 vCPUs (Intel Xeon).", "r²SCAN single point, 11 runs: from 14 s (7 atoms, 2,160 k-points) to 3.0 min (105 atoms, 144 k-points) on 16 vCPUs (AMD EPYC), summing to 17 min.", "r²SCAN relaxation in a fixed cell, 12 runs (105 atoms, 3×3×3 k-mesh): from 26 s (4 steps) to 2.4 min (5 steps) on 16 vCPUs (AMD EPYC), summing to 17 min.", "Together these used 8.9 vCPU-hours.", "Its runs, timed or not, include those on the perfect crystal, but not any shared ones behind its elements' energies and its competing phases."]}}